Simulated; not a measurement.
{"formula": "CaMg2Au4Zn", "space_group": "R-3m", "property": "electric field gradients and quadrupole couplings", "method": {"name": "r²SCAN", "program": "dft", "known_error": "In our tests on 74 crystals, 83 quadrupole couplings of various elements lay typically 10% from the measured ones, and within 25% four times in five, though small ones can be far off."}, "notes": ["Spin–orbit coupling is left out, which can move the gradients at and beside Au. In our tests it moved some heavy elements' by next to nothing, and Bi's in Bi₂Se₃ by over half."], "caution": "Some of these results are doubtful; see the notes after them.", "values": {"sites": null}, "structure": {"cell": {"a": 4.567, "c": 25.562}, "sites": [["Ca", "3a", 0, 0, 0], ["Mg", "6c", 0, 0, 0.24], ["Au", "6c", 0, 0, 0.1299], ["Au", "6c", 0, 0, 0.3977], ["Zn", "3b", 0, 0, 0.5]], "relaxed_in": "r²SCAN", "starting_structure": "a calculated one from the Alexandria database"}, "ground_state": {"method": "r²SCAN", "program": "dft", "energy_above_hull_meV_per_atom": 71, "magnetic_order": "none"}, "notes_on_the_results": {"notes": ["The gradients are for atoms at rest. Vzz is the tensor's principal value of largest size, in 10²¹ V/m², and η its asymmetry. C_Q is the size of eQVzz/h, for ¹⁹⁷Au, which has spin 3/2 and Q = +547 mb (Stone, IAEA, INDC(NDS)-0833, 2021). A site's number counts its element's sites in the structure's order. None is given as a value, since a gradient at Au didn't settle.", "At Au1, Vzz = +7.43 along c (towards a neighbouring Mg) and η = 0, so ¹⁹⁷Au has C_Q = 98.2 MHz and its NQR line at 49.1 MHz.", "The gradient at Au2 didn't settle, since its Vzz of about +0.25 changes by 0.30 on a coarser mesh of k-points.", "By Löwdin's projections, Au1's d orbitals hold 9.81 electrons, and dxy + dx²−y² − (dxz + dyz)/2 − dz² is 0.00, with z along the axis of Vzz. These counts move charge from anions to cations, so they compare only between sites with like neighbours, and to about 0.03 electron. A positive imbalance makes Vzz more positive, but uneven p orbitals, which aren't counted, often outweigh it.", "Vzz at other sites: Ca −0.52, Mg +1.43, Zn +0.01. Vzz at Zn is unsure, since it changes much with the k-points.", "At another element's site that isn't called unsure, a coarser mesh of k-points may change the gradient by up to a quarter, or by 0.04 × 10²¹ V/m² where it is small."]}, "run_times": {"this_property": ["r²SCAN single point with electric field gradients, 2 runs (8 atoms, 800 eV cutoff): 23 s (1,372 k-points) and 38 s (2,916 k-points) on 16 vCPUs (Intel Xeon).", "r²SCAN single point (8 atoms, 722 k-points): 40 s on 4 vCPUs (Intel Xeon).", "Together these used 19 vCPU-minutes."]}}